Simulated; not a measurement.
{"formula": "Rb4CaNp3O12", "space_group": "Im-3m", "property": "relaxed structure and formation energy", "method": {"name": "r²SCAN", "program": "dft", "known_error": "On compounds of Pa to Cm in our tests, with or without rVV10, it missed over 50 measured formation enthalpies by 0.07 to 0.08 eV per atom and 147 volumes by 2.2% on average."}, "notes": ["A learned potential took the relaxation's first steps, and DFT finished it. No distortion of lower symmetry was looked for, except any that an order of spins or orbitals brings, so the crystal may be unstable against one.", "The values with spin–orbit coupling rest on a further run, with no atom moved and the spins started along c. All the others leave it out. With Pa to Cm we haven't tested the coupling's effect on the formation energy against measurement, and it can differ much between functionals and between programs.", "The hull is built from a list of measured and predicted phases of these elements, in the same method. Most of those were relaxed by a learned potential and then loosely by DFT, which in a few left the potential's cell as it was.", "In our tests the cohesive energies of Th to Cm missed by up to 1 eV per atom.", "A label such as O1 counts that element's sites, in the structure's order.", "The formation energy is relative to bcc Rb, fcc Ca, α-Np and O₂ molecules.", "Our list of phases has no other structure of this formula, so none was compared.", "A partly filled 5f shell has several states in r²SCAN, and a calculation can end in one that is up to 0.1 eV per atom above the lowest, with another gap and another ranking of the magnetic orders.", "The moments on neptunium are the spins alone, without the orbital moment, which opposes the spin and is usually as large or larger. The real moments on neptunium, and their order, may be quite different, or they may vanish.", "Neptunium has no stable isotope, so this crystal is radioactive.", "With spin–orbit coupling a gap in r²SCAN is usually too narrow, so it needn't be nearer the real one than the gap without.", "r²SCAN can choose the wrong magnetic order, or give one to a crystal that really has none."], "caution": "Some of these results are doubtful; see the notes after them.", "structure": {"cell": {"a": 8.618}, "sites": [["Rb", "8c", 0.25, 0.25, 0.25], ["Ca", "2a", 0, 0, 0], ["Np", "6b", 0, 0.5, 0.5], ["O", "12d", 0.25, 0, 0.5], ["O", "12e", 0.2763, 0, 0]], "relaxed_in": "r²SCAN", "before_relaxation": {"source": "a calculated one from the Alexandria database", "space_group": "Im-3m", "cell": {"a": 8.701}, "sites": [["Rb", "8c", 0.25, 0.25, 0.25], ["Ca", "2a", 0, 0, 0], ["Np", "6b", 0, 0.5, 0.5], ["O", "12d", 0.25, 0, 0.5], ["O", "12e", 0.2761, 0, 0]]}}, "values": {"formation_energy_eV_per_atom": -2.899, "energy_above_hull_meV_per_atom": 0, "cohesive_energy_eV_per_atom": 5.51, "band_gap_eV": 1.72, "density_g_per_cm3": 6.67, "volume_Å3_per_atom": 16.0, "magnetic_order": "antiferromagnetic", "kind_of_order_is_decided_in_this_method": true, "net_moment_μB_per_formula_unit": 0.0, "formation_energy_with_spin_orbit_eV_per_atom": -2.935, "band_gap_with_spin_orbit_eV": 1.19, "dimensions_of_bonding": 3, "is_polar": false, "nearest_neighbours_Å": {"Np–O": 1.93, "Ca–O": 2.38, "Rb–O": 3.05}, "neighbours": {"Rb": "12 O (6 at 3.05 and 6 at 3.06 Å) [RbO₁₂ cuboctahedron]", "Ca": "6 O at 2.38 Å [CaO₆ octahedron]", "Np": "6 O (2 at 1.93 and 4 at 2.15 Å) [NpO₆ octahedron, uneven bonds]", "O1": "2 Np at 2.15 Å (180° apart) and 4 Rb at 3.05 Å", "O2": "1 Np at 1.93 Å, 1 Ca at 2.38 Å and 4 Rb at 3.06 Å"}, "shortest_distances_of_other_pairs_Å": {"Rb–Ca": 3.73, "Rb–Np": 3.73}, "lowest_mixture_of_other_formulas": [{"formula": "Rb2NpO4", "space_group": "I4/mmm", "share_of_atoms": 0.467, "formation_energy_eV_per_atom": -2.708, "structure_is_from": "the Materials Project"}, {"formula": "Rb2Np2O7", "space_group": "Imma", "share_of_atoms": 0.367, "formation_energy_eV_per_atom": -2.879, "structure_is_by_analogy": true}, {"formula": "Ca3NpO6", "space_group": "R-3", "share_of_atoms": 0.167, "formation_energy_eV_per_atom": -3.33, "structure_is_by_analogy": true}], "energy_above_that_mixture_meV_per_atom": -25}, "notes_on_the_results": {"notes": ["Through its 6 O, Ca shares corners with 6 Np. Through its 6 O, Np shares corners with 2 Ca and 4 Np (Np–O–Np 180°). That count leaves out Rb.", "The relaxed crystal is itself among the listed phases, one from Alexandria.", "Whether the band gap is direct is left open, since the calculated cell, of 40 atoms, is nearly 8 copies of a smaller one, whose bands it folds together. r²SCAN puts the filled 5f levels of neptunium too high and the empty ones too low, so the real gap may be much wider than r²SCAN's, as it was by 1.5 to 2 eV in our tests of three dioxides.", "Its band edges weren't searched for again with spin–orbit coupling, so its gap with that may be too wide."]}, "run_times": {"relaxation_and_ground_state": ["The learned potential PET-OMat, first guess at the structure, which DFT may not use (20 atoms): 8 s on 4 vCPUs (AMD EPYC).", "r²SCAN single point, 9 runs: from 20 s (20 atoms, 3×3×3 k-mesh, light settings) to 2.0 min (20 atoms, 5×5×5 k-mesh, spin-polarised) on 4 vCPUs (Intel Xeon), summing to 9.2 min.", "r²SCAN single point, 5 runs (spin-polarised): from 16 s (20 atoms, 3×3×3 k-mesh) to 35 s (40 atoms, 54 k-points) on 16 vCPUs, summing to 2.2 min.", "r²SCAN relaxation (20 atoms, 3×3×3 k-mesh, spin-polarised, 5 steps): 86 s on 4 vCPUs (Intel Xeon).", "r²SCAN single point with band energies, 3 runs (40 atoms, spin-polarised): from 51 s (3×3×3 k-mesh, bands at 10 k-points) to 94 s (54 k-points, bands at 17 k-points) on 16 vCPUs, summing to 3.4 min.", "r²SCAN+SOC single point with band energies (40 atoms, 3×3×3 k-mesh, bands at 10 k-points): 6.1 min on 16 vCPUs (AMD EPYC).", "Together these used 3.8 vCPU-hours."]}}